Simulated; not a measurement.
{"formula": "In3AlAs4", "space_group": "P-43m", "property": "a dopant's or impurity's charge states, levels and formation energy", "of": {"defect": "Au on Al's site"}, "series": ["Guests on Al's site in In3AlAs4 (P-43m)", "Au on Al's site in different crystals"], "results": {"r²SCAN+rVV10": {"method": {"name": "r²SCAN+rVV10 supercell at one k-point, searched from several starting structures in PBEsol, corrected for its size, and set against HSE06's band edges, with the energies of the states that are stable or nearly so from a larger supercell of 96 atoms at four k-points", "program": "VASP 6.6.1 for the supercells and the alignment of the band edges, and our DFT code for the host's permittivities, gap in HSE06 and competing phases, with our own scripts for the search, the relaxations and the size correction", "known_error": "As it's run here, against 33 measured levels of 4d and 5d metals on a site (21 in Si or Ge), this method was 0.18 eV off on average, or 14% of the gap (35% at worst), and mostly too high, where guessing mid-gap is 26% off. Any that it didn't find in the gap (5) count as at its edge. That passed our mark. The tests of the method as it's run here weren't blind: the calculation, and our rules for which values count, were refined after results on those cases had been seen, though nothing was fitted to them. Formation energies were checked only for 8 interstitial 3d metals in Si, and were 0.43 eV (16%) from measured ones on average, and mostly too low.", "formation_energies": "They are VASP's, all raised by 0.05 eV, which is our DFT code's difference from it on single points at a charge of 0, each with its own elements. That is because VASP's PAW files here are lighter."}, "values": {"host_band_gap_in_HSE06_eV": 1.04, "stable_charges": [0, -1, -2], "further_charges_may_be_stable": true, "transition_levels": [{"charges": "0/-1", "above_valence_band_eV": 0.52, "below_conduction_band_eV": 0.52}, {"charges": "-1/-2", "above_valence_band_eV": 0.84, "below_conduction_band_eV": 0.19}], "formation_energy_with_fermi_level_at_valence_band_top_eV": {"+2": 1.66, "0": 1.6, "-1": 2.12, "-2": 2.97}, "formation_energy_with_fermi_level_in_mid_gap_eV": 1.6, "growth_for_these_energies": {"favours_the_defect": "most", "chemical_potentials_from_elements_at_0_K_eV": {"Au": 0.0, "Al": -1.19}, "in_equilibrium_with": ["the phases into which the crystal would decompose, in its place", "elemental Au", "solid Au₂As₃ (structure by analogy)", "solid AlAs from the Materials Project"]}, "unpaired_electrons": {"0": null, "-1": 1, "-2": 0}, "capture_of_a_carrier": {"check_of_the_relaxation_energy": {"method": "r²SCAN+rVV10 in VASP, on its own structures, corrected for each cell's size", "in_the_first_supercell_at_one_k_point_eV": 0.11, "in_96_atoms_with_four_k_points_eV": 0.05, "note": "With those four the defect's level is a partly filled band, which can hide a real Jahn–Teller distortion, so that cell's value may itself be too low."}, "doubt": "In r²SCAN+rVV10 a larger supercell with four k-points makes the relaxation energy 55% lower. With those four the defect's level is a partly filled band, which can hide a real Jahn–Teller distortion, so that cell's value may itself be too low. Neither cell's value is known to be right. This capture's own is the first cell's, so it and the distance, Huang–Rhys factor, barrier and emission that go with it can't be trusted. The zero-phonon line doesn't depend on it.", "charge_before": -1, "captures": "hole", "zero_phonon_line_eV": 0.52, "relaxation_energy_eV": 0.11, "mean_phonon_energy_meV": null, "huang_rhys_factor": null, "classical_barrier_to_nonradiative_capture_eV": null, "emission_peak_if_radiative_eV": null, "emission_width_at_300_K_eV": null}}, "bader_charges": {"method": "Bader's partition of r²SCAN+rVV10's density in our DFT code, on VASP's structures and spins, in units of e. They are usually much smaller than formal charges.", "by_the_cell's_charge": {"0": {"guest": -0.22, "atom_that_it_replaces": 2.08, "nearest_neighbours": [{"element": "As", "count": 4, "mean_charge": -0.56, "in_the_perfect_crystal": -1.15}]}, "−1": {"guest": -0.23, "atom_that_it_replaces": 2.08, "nearest_neighbours": [{"element": "As", "count": 4, "mean_charge": -0.62, "in_the_perfect_crystal": -1.15}]}, "−2": {"guest": -0.28, "atom_that_it_replaces": 2.08, "nearest_neighbours": [{"element": "As", "count": 4, "mean_charge": -0.65, "in_the_perfect_crystal": -1.15}]}}}, "second_code": {"method": "Our DFT code repeated the stable states in r²SCAN+rVV10 as single points on VASP's structures and spins, with its own PAW files and its own energies of the elements. It then searched each for a lower electronic state, with the spin free and the atoms held. The structures, the band edges, any change in a larger supercell and any hydrogen-like estimate are taken from the first calculation, so those aren't checked.", "levels_above_valence_band": {"(0/−1)": {"VASP_eV": 0.52, "dft_eV": 0.52, "difference_as_percent_of_the_gap": 0.1}, "(−1/−2)": {"VASP_eV": 0.84, "dft_eV": 0.84, "difference_as_percent_of_the_gap": -0.1}}, "formation_energy_from_the_elements_in_mid_gap": {"VASP_eV": 2.74, "dft_eV": 2.79, "difference_as_percent": 1.9}, "search_by_charge": {"0": "It found no state more than 0.05 eV lower.", "−1": "It found no state more than 0.05 eV lower.", "−2": "It found no state more than 0.05 eV lower."}}, "g0w0": {"method": "Our DFT code ran G₀W₀ from r²SCAN, without spin–orbit coupling, on the host's own cell, with a k-mesh of 3×3×3, and on the defect's closed shells, with the supercell's 48 sites and one k-point. A closed shell's quasiparticle gives the level with the atoms held, and our own code corrects that for the cell's size, taking its charge as a point. VASP's energy of the relaxation that follows is added where an electron leaves, and subtracted where one arrives. A level that takes several electrons at once is the mean of its steps. These levels weren't converged in the cell's size or checked against measurements, and a d or f level can depend strongly on the functional from which G₀W₀ starts.", "host's_gap_eV": 1.07, "levels": {"(0/−1)": {"r²SCAN+rVV10's_level_as_percent_of_HSE06's_gap": 50, "G₀W₀'s_level_above_its_valence_band_eV": 0.56, "as_percent_of_its_gap": 52, "steps": [{"from_charge": 0, "to_charge": -1, "G₀W₀'s_level_with_the_atoms_held_eV": 0.58, "r²SCAN+rVV10's_relaxation_energy_eV": 0.14, "change_in_a_larger_supercell_eV": 0.12}]}, "(−1/−2)": {"r²SCAN+rVV10's_level_as_percent_of_HSE06's_gap": 81, "G₀W₀'s_level_above_its_valence_band_eV": 0.83, "as_percent_of_its_gap": 78, "steps": [{"from_charge": -2, "to_charge": -1, "G₀W₀'s_level_with_the_atoms_held_eV": 0.61, "r²SCAN+rVV10's_relaxation_energy_eV": 0.13, "change_in_a_larger_supercell_eV": 0.1}]}}}}, "HSE06": {"method": {"name": "HSE06 supercell at one k-point, with the atoms relaxed from where r²SCAN+rVV10 left them after a search in PBEsol, and corrected for its size, with r²SCAN+rVV10's changes of energy in a larger supercell of 96 atoms at four k-points", "program": "Our DFT code, after the semilocal runs in VASP 6.6.1, with our own scripts for the search, the relaxations and the size correction", "known_error": "As it's run here, against 33 measured levels of 4d and 5d metals on a site (21 in Si or Ge), this method was 0.12 eV off on average, or 10% of the gap (32% at worst), and mostly too high, where guessing mid-gap is 26% off. Any that it didn't find in the gap (6) count as at its edge. That passed our mark. The tests of the method as it's run here weren't blind: the calculation, and our rules for which values count, were refined after results on those cases had been seen, though nothing was fitted to them."}, "values": {"host_band_gap_eV": 1.04, "stable_charges": [1, 0, -1, -2], "transition_levels": [{"charges": "+1/0", "above_valence_band_eV": 0.16, "below_conduction_band_eV": 0.88}, {"charges": "0/-1", "above_valence_band_eV": 0.47, "below_conduction_band_eV": 0.57}, {"charges": "-1/-2", "above_valence_band_eV": 0.79, "below_conduction_band_eV": 0.25}], "capture_of_a_carrier": {"check_of_the_relaxation_energy": {"method": "r²SCAN+rVV10 in VASP, on its own structures, corrected for each cell's size", "in_the_first_supercell_at_one_k_point_eV": 0.14, "in_96_atoms_with_four_k_points_eV": 0.05, "note": "With those four the defect's level is a partly filled band, which can hide a real Jahn–Teller distortion, so that cell's value may itself be too low."}, "doubt": "In r²SCAN+rVV10 a larger supercell with four k-points makes the relaxation energy 64% lower. With those four the defect's level is a partly filled band, which can hide a real Jahn–Teller distortion, so that cell's value may itself be too low. Neither cell's value is known to be right. This capture's own is the first cell's, so it and the distance, Huang–Rhys factor, barrier and emission that go with it can't be trusted. The zero-phonon line doesn't depend on it.", "charge_before": 0, "captures": "electron", "zero_phonon_line_eV": 0.57, "relaxation_energy_eV": 0.15, "mean_phonon_energy_meV": 18, "huang_rhys_factor": null, "classical_barrier_to_nonradiative_capture_eV": null, "emission_peak_if_radiative_eV": null, "emission_width_at_300_K_eV": null}}}, "DD-RSH-CAM": {"method": {"name": "DD-RSH-CAM supercell at one k-point, with the atoms relaxed from where r²SCAN+rVV10 left them after a search in PBEsol, and corrected for its size, with r²SCAN+rVV10's changes of energy in a larger supercell of 96 atoms at four k-points", "program": "Our DFT code, after the semilocal runs in VASP 6.6.1, with our own scripts for the search, the relaxations and the size correction", "known_error": "As it's run here, against 31 measured levels of 4d and 5d metals on a site (21 in Si or Ge), this method was 0.17 eV off on average, or 13% of the gap (32% at worst), and mostly too high, where guessing mid-gap is 25% off. Any that it didn't find in the gap (6) count as at its edge. That passed our mark. It gave no value for 2 more. The tests of the method as it's run here weren't blind: the calculation, and our rules for which values count, were refined after results on those cases had been seen, though nothing was fitted to them."}, "values": {"host_band_gap_eV": 1.15, "stable_charges": null, "transition_levels": [{"charges": "+1/0", "above_valence_band_eV": null, "below_conduction_band_eV": null}, {"charges": "0/-1", "above_valence_band_eV": 0.49, "below_conduction_band_eV": 0.67}, {"charges": "-1/-2", "above_valence_band_eV": 0.81, "below_conduction_band_eV": 0.35}], "capture_of_a_carrier": {"check_of_the_relaxation_energy": {"method": "r²SCAN+rVV10 in VASP, on its own structures, corrected for each cell's size", "in_the_first_supercell_at_one_k_point_eV": 0.14, "in_96_atoms_with_four_k_points_eV": 0.05, "note": "With those four the defect's level is a partly filled band, which can hide a real Jahn–Teller distortion, so that cell's value may itself be too low."}, "doubt": "In r²SCAN+rVV10 a larger supercell with four k-points makes the relaxation energy 64% lower. With those four the defect's level is a partly filled band, which can hide a real Jahn–Teller distortion, so that cell's value may itself be too low. Neither cell's value is known to be right. This capture's own is the first cell's, so it and the distance, Huang–Rhys factor, barrier and emission that go with it can't be trusted. The zero-phonon line doesn't depend on it.", "charge_before": 0, "captures": "electron", "zero_phonon_line_eV": 0.67, "relaxation_energy_eV": 0.14, "mean_phonon_energy_meV": 18, "huang_rhys_factor": null, "classical_barrier_to_nonradiative_capture_eV": null, "emission_peak_if_radiative_eV": null, "emission_width_at_300_K_eV": null}}}}, "formation_energy_from_the_elements_in_mid_gap": {"about": "The guest comes from its element at 0 K, and any atom that it replaces returns to its own, so no compound limits their chemical potentials. The Fermi level is in the middle of HSE06's gap, and each method has its own lowest charge there. The elements have r²SCAN's structures and magnetic orders in each method, but for weak moments and moves worth under 0.05 eV, and any change that r²SCAN found in a larger supercell is added in each. Unless it's noted otherwise, the r²SCAN and rev-vdW-DF2 values are VASP's, shifted by our DFT code's difference from it on single points in r²SCAN. The HSE06 value comes from the same code and supercells as its levels, with no dispersion forces. The rev-vdW-DF2 value comes from single points in VASP on r²SCAN's structures and spins, at each charge within 0.5 eV of the lowest in r²SCAN. HSE06's and rev-vdW-DF2's formation energies haven't been checked against measurements. The charge in mid-gap is 0 in r²SCAN+rVV10, −1 in HSE06, 0 in rev-vdW-DF2.", "r²SCAN+rVV10": {"program": "VASP, shifted towards our DFT code", "charge": 0, "energy_eV": 2.79}, "HSE06": {"program": "our DFT code", "charge": -1, "energy_eV": 2.8, "by_charge_with_fermi_level_at_valence_band_top_eV": {"+1": 2.69, "0": 2.85, "−1": 3.32, "−2": 4.11}}, "rev-vdW-DF2": {"program": "VASP, shifted towards our DFT code", "charge": 0, "energy_eV": 2.46}, "agreement": {"on_the_sign": "they agree", "spread_eV": 0.34, "spread_as_percent_of_the_mean_size": 13}}, "explaining_quantities": {"about": "These are for the first supercell, and the charges that came out stable, except those whose energy is only an estimate. Each functional relaxes from the last one's structure, and stops once it's predicted to gain under 8 meV more (16 in r²SCAN, after its first step), so distances may be a few hundredths of an Å off its own minimum, or still the last one's. One k-point can split bonds that should be equal, by as much as 6% for a soft centre in a narrow gap, and so a splitting of that size doesn't show a real distortion. A guest's move off its site may be false too. Orbitals are Kohn–Sham ones at the supercell's one k-point, which misses the band edges, and count from that functional's own valence-band top with no correction for the cell's charge, so they aren't transition levels. The nearest atoms needn't all be bonded.", "host_band_edges_on_r²SCAN+rVV10's_structure_with_the_mean_potentials_aligned": {"r²SCAN+rVV10": {"valence_band_top_eV": 0.0, "conduction_band_bottom_eV": 0.74}, "HSE06": {"valence_band_top_eV": -0.17, "conduction_band_bottom_eV": 0.87}}, "host_static_permittivity_in_r²SCAN_principal_values": [13.6, 13.6, 13.6], "r²SCAN+rVV10": {"moments_and_shares": "within VASP's atomic spheres", "nearest_atoms_of_the_replaced_atom_Å": {"As": [2.48, 2.48, 2.48, 2.48]}, "by_charge": {"0": {"is_settled": false, "no_atom_moved_in_this_functional": true, "nearest_atoms_Å": {"As": [2.48, 2.49, 2.51, 2.52]}, "guest_off_its_site_Å": 0.06, "largest_move_of_a_host_atom_Å": 0.19, "the_cell's_moment_μB": 0, "highest_filled_orbital": {"eV": -0.12, "percent_on_the_guest": 17}, "lowest_empty_orbital": {"eV": 0.2, "percent_on_the_guest": 26}}, "-1": {"nearest_atoms_Å": {"As": [2.51, 2.52, 2.53, 2.54]}, "guest_off_its_site_Å": 0.04, "largest_move_of_a_host_atom_Å": 0.1, "the_cell's_moment_μB": 1, "moment_on_the_guest_μB": 0.17, "highest_filled_orbital": {"eV": 0.1, "percent_on_the_guest": 26}, "lowest_empty_orbital": {"eV": 0.36, "percent_on_the_guest": 29}}, "-2": {"nearest_atoms_Å": {"As": [2.51, 2.52, 2.53, 2.53]}, "guest_off_its_site_Å": 0.03, "largest_move_of_a_host_atom_Å": 0.08, "the_cell's_moment_μB": 0, "highest_filled_orbital": {"eV": 0.25, "percent_on_the_guest": 30}, "lowest_empty_orbital": {"eV": 2.14, "percent_on_the_guest": 0}}}}, "HSE06": {"moments_and_shares": "Hirshfeld's and Voronoi's, in our DFT code", "nearest_atoms_of_the_replaced_atom_Å": {"As": [2.48, 2.48, 2.48, 2.48]}, "by_charge": {"+1": {"nearest_atoms_Å": {"As": [2.48, 2.48, 2.57, 2.57]}, "guest_off_its_site_Å": 0.18, "largest_move_of_a_host_atom_Å": 0.21, "the_cell's_moment_μB": 1, "moment_on_the_guest_μB": 0.15, "highest_filled_orbital": {"eV": -0.31, "percent_on_the_guest": 8}, "lowest_empty_orbital": {"eV": 0.21, "percent_on_the_guest": 14}}, "0": {"nearest_atoms_Å": {"As": [2.51, 2.51, 2.54, 2.54]}, "guest_off_its_site_Å": 0.06, "largest_move_of_a_host_atom_Å": 0.2, "the_cell's_moment_μB": 0, "highest_filled_orbital": {"eV": -0.18, "percent_on_the_guest": 10}, "lowest_empty_orbital": {"eV": 0.49, "percent_on_the_guest": 18}}, "-1": {"no_atom_moved_in_this_functional": true, "nearest_atoms_Å": {"As": [2.51, 2.52, 2.53, 2.54]}, "guest_off_its_site_Å": 0.04, "largest_move_of_a_host_atom_Å": 0.1, "the_cell's_moment_μB": 1, "moment_on_the_guest_μB": 0.22, "highest_filled_orbital": {"eV": 0.04, "percent_on_the_guest": 16}, "lowest_empty_orbital": {"eV": 0.64, "percent_on_the_guest": 20}}, "-2": {"no_atom_moved_in_this_functional": true, "nearest_atoms_Å": {"As": [2.51, 2.52, 2.53, 2.53]}, "guest_off_its_site_Å": 0.03, "largest_move_of_a_host_atom_Å": 0.08, "the_cell's_moment_μB": 0, "highest_filled_orbital": {"eV": 0.18, "percent_on_the_guest": 18}, "lowest_empty_orbital": {"eV": 2.5, "percent_on_the_guest": 0}}}}, "DD-RSH-CAM": {"moments_and_shares": "Hirshfeld's and Voronoi's, in our DFT code", "nearest_atoms_of_the_replaced_atom_Å": {"As": [2.48, 2.48, 2.48, 2.48]}, "by_charge": {"+1": {"is_settled": false, "nearest_atoms_Å": {"As": [2.48, 2.49, 2.57, 2.57]}, "guest_off_its_site_Å": 0.19, "largest_move_of_a_host_atom_Å": 0.22, "the_cell's_moment_μB": 1, "moment_on_the_guest_μB": 0.14, "highest_filled_orbital": {"eV": -0.31, "percent_on_the_guest": 7}, "lowest_empty_orbital": {"eV": 0.29, "percent_on_the_guest": 12}}, "0": {"is_settled": false, "nearest_atoms_Å": {"As": [2.51, 2.51, 2.54, 2.54]}, "guest_off_its_site_Å": 0.06, "largest_move_of_a_host_atom_Å": 0.2, "the_cell's_moment_μB": 0, "highest_filled_orbital": {"eV": -0.19, "percent_on_the_guest": 9}, "lowest_empty_orbital": {"eV": 0.55, "percent_on_the_guest": 17}}, "-1": {"is_settled": false, "no_atom_moved_in_this_functional": true, "nearest_atoms_Å": {"As": [2.51, 2.52, 2.53, 2.54]}, "guest_off_its_site_Å": 0.04, "largest_move_of_a_host_atom_Å": 0.1, "the_cell's_moment_μB": 1, "moment_on_the_guest_μB": 0.2, "highest_filled_orbital": {"eV": 0.02, "percent_on_the_guest": 14}, "lowest_empty_orbital": {"eV": 0.7, "percent_on_the_guest": 18}}, "-2": {"is_settled": false, "nearest_atoms_Å": {"As": [2.53, 2.53, 2.54, 2.54]}, "guest_off_its_site_Å": 0.02, "largest_move_of_a_host_atom_Å": 0.09, "the_cell's_moment_μB": 0, "highest_filled_orbital": {"eV": 0.15, "percent_on_the_guest": 16}, "lowest_empty_orbital": {"eV": 2.55, "percent_on_the_guest": 0}}}}}, "structure": {"host": {"relaxed_in": "r²SCAN+rVV10", "relaxed_by": "our DFT code", "cell": {"a": 5.973}, "sites": [["In", "3c", 0, 0.5, 0.5], ["Al", "1a", 0, 0, 0], ["As", "4e", 0.2392, 0.2392, 0.2392]], "starting_structure": "an ordered model of a disordered alloy, made by putting other elements into a structure from the Materials Project or the Crystallography Open Database and relaxing it with the learned potential PET-OMat"}, "defect_in_r²SCAN+rVV10": {"supercell_vectors_Å": [[-5.973, -5.973, 5.973], [-5.973, 5.973, 5.973], [-5.973, 0.0, -11.945]], "the_16_nearest_atoms_from_the_guest_by_charge_Å": {"0, not settled": [["As", 1.52, -1.25, -1.52], ["As", -1.52, -1.24, 1.53], ["As", -1.5, 1.34, -1.5], ["As", 1.5, 1.34, 1.51], ["In", -2.97, -2.83, 0.01], ["In", 2.98, -2.83, -0.01], ["In", 0.0, -2.84, 2.98], ["In", 0.0, -2.85, -2.98], ["In", 2.97, 2.93, 0.01], ["In", -2.97, 2.94, -0.01], ["In", -0.02, 2.95, -2.97], ["In", 0.03, 2.94, 2.98], ["In", -3.09, 0.05, -3.1], ["In", 3.09, 0.05, 3.1], ["In", 3.13, 0.03, -3.09], ["In", -3.14, 0.05, 3.1]], "-1": [["As", 1.5, -1.36, -1.49], ["As", -1.5, -1.35, 1.5], ["As", -1.49, 1.41, -1.49], ["As", 1.48, 1.41, 1.5], ["In", -2.98, -2.91, 0.03], ["In", 2.99, -2.91, -0.03], ["In", 0.03, -2.92, -2.99], ["In", -0.03, -2.92, 2.99], ["In", 2.97, 2.97, 0.03], ["In", -0.03, 2.97, -2.97], ["In", -2.98, 2.97, -0.03], ["In", 0.03, 2.98, 2.98], ["In", -3.04, 0.05, -3.05], ["In", 3.03, 0.05, 3.06], ["In", 3.06, -0.01, -3.03], ["In", -3.06, 0.0, 3.04]], "-2": [["As", 1.44, 1.46, 1.46], ["As", 1.42, -1.48, -1.46], ["As", -1.47, -1.48, 1.42], ["As", -1.47, 1.44, -1.48], ["In", 2.95, 0.03, 2.97], ["In", 2.95, 2.98, 0.03], ["In", 2.96, -0.09, -2.99], ["In", 0.01, 2.98, 2.97], ["In", -3.01, -0.09, 2.94], ["In", -3.0, 2.97, -0.08], ["In", -0.07, 2.98, -3.0], ["In", 2.96, -3.03, -0.09], ["In", -3.0, 0.03, -3.01], ["In", -0.1, -3.03, 2.98], ["In", -3.02, -3.02, 0.05], ["In", 0.05, -3.03, -3.02]]}}}, "notes": {"on all the methods": ["Charges from +4 to −2 were calculated, in a supercell of 48 atoms whose images lie 10.3 Å apart. There, at one mean-value k-point, away from Γ, VASP relaxed 55 defect structures with PBEsol, and then, with r²SCAN+rVV10, the best at each charge that the defect held. A relaxation stops, often at its first step in the second functional, once it is predicted to gain under 4 meV more in the first or 8 meV in the second (16 after its first step), and that gain is counted. One that runs out of steps may have up to 50 meV left. The size correction (after Kumagai and Oba) uses a static permittivity of 13.6. Of the structures in PBEsol, 32 began from random distortions, at charges of +1, 0, −1 and −2. Where PBEsol left other forms near the best there, the lowest few were relaxed in r²SCAN+rVV10 too. That stage found no clearly lower state that is counted. Since the first supercell's size can decide between close structures, one more of them, at a charge of −2, was relaxed in r²SCAN+rVV10 in a larger one too. No clearly lower state came of that.", "An electron that might trap itself beside it wasn't sought.", "Only the nearest neighbours are listed, so longer bonds may be left out.", "Every value leaves out spin–orbit coupling, which in r²SCAN+rVV10 narrows the host's gap by 0.10 eV (14%). It is strong in the 5d shell of Au, so any level or spin that involves that shell is less sure.", "The host was relaxed with its symmetry kept. On a coarser k-mesh that both codes took, VASP's gap with the supercell's PAW files differs from our DFT code's in HSE06 by −0.013 eV (−1.3%), and in DD-RSH-CAM by −0.074 eV (−6.4%). The conduction-band bottom is set by our DFT code's gap, so depths below it from VASP's cells would change by as much against VASP's own.", "DD-RSH-CAM's share of exact exchange comes from the electronic permittivity in r²SCAN, and wasn't made self-consistent. Fitted to the screening in the random-phase approximation on r²SCAN's bands, its inverse range is 1.17 Å⁻¹.", "The search can still miss a lower structure. In 91 settled defects of a random sample, twelve further random starting structures at each charge that they held lowered the least energy at some Fermi level by over 0.1 eV in 11, in r²SCAN's first supercell. The median of those falls was 0.4 eV (17% of the gap), and the largest 1.9 eV. Counting unstable charges too, 27 of 424 states fell by over 0.1 eV. This record's values include no such further random structures.", "To scale any error here, 0.1 eV is 9.6% of this crystal's gap in HSE06. The tests and other runs of ours that the methods' notes cite mostly used earlier builds of the programs."], "on r²SCAN+rVV10": ["Aligned by the mean electrostatic potential, HSE06's valence-band top lies 0.17 eV below r²SCAN+rVV10's, and its conduction-band bottom 0.13 eV above r²SCAN+rVV10's, whose gap is 0.74 eV with the supercell's settings. Unless it is said below, a deep level stays put while those edges move, so its depth changes by that edge's shift.", "With r²SCAN+rVV10, VASP also relaxed the states that are stable or nearly so in a larger supercell, of 96 atoms whose images lie 14.6 Å apart, and corrected them likewise. That changed their energies by −0.61 eV at +2, −0.40 eV at +1, −0.16 eV at 0, −0.04 eV at −1 and +0.05 eV at −2. In that cell they and the perfect crystal were last relaxed with four k-points in place of one, which by itself changed their energies by up to 0.06 eV, except that a state with a trapped or a widely spread carrier kept one, and takes that change from a state without it. The results include those changes, while the structures and the relaxation that follows a capture are the first cell's. Any other charge takes the change of the nearest one that was repeated. Counting from the valence-band top, the first cell alone gave (0/−1) at 0.40 eV; (−1/−2) at 0.75 eV. A still larger cell might move (0/−1) by up to as much again, either way.", "No positive state was found to be stable in the gap (though the crossing (+2/0) lies only 0.03 eV inside the valence band).", "At a charge of 0, it has 4 As at 2.48 to 2.52 Å, where Al had 4 As at 2.47 Å. At a charge of −1, with one unpaired electron, it has 4 As at 2.53 Å, where Al had 4 As at 2.47 Å. At a charge of −2, it has 4 As at 2.52 Å, where Al had 4 As at 2.47 Å.", "These energies put the crystal 8 meV per atom above its competing phases of other formulas, which is within the functional's error, so it is taken as level with them, which narrows the chemical potentials' range or fixes them.", "At a charge of −1 the defect can capture a hole from the valence-band top, which frees 0.52 eV. The atoms then move, by 3.5 amu^½ Å in mass-weighted distance, and give 0.11 eV to phonons. Of that relaxation, 0.03 eV is the correction for the cell's size, mostly for the ions' polarisation beyond it. The motion and its forces are only those within the cell. They relax too little within the cell for the phonons' energy to be told from noise. Any error in HSE06's gap passes into these energies. This isn't the light of a transition within Au's own d or f shells, which wasn't calculated. In our tests of an earlier version of this method in GaN, emission peaks were 0.15 to 0.9 eV too low, or 4 to 26% of its gap. In r²SCAN+rVV10 a larger supercell with four k-points makes the relaxation energy 55% lower. With those four the defect's level is a partly filled band, which can hide a real Jahn–Teller distortion, so that cell's value may itself be too low. Neither cell's value is known to be right. This capture's own is the first cell's, so it and the distance, Huang–Rhys factor, barrier and emission that go with it can't be trusted. The zero-phonon line doesn't depend on it.", "Where Au has a partly filled d or f shell, its levels are less sure, since r²SCAN misplaces such a shell. The spin isn't settled, since in the first supercell, with two unpaired electrons the charge of 0 lies only about 0.02 eV higher than with none. That near the conduction-band bottom, and at so high a charge, (−1/−2) may not lie in the gap at all, given the error of the correction for the cell's size. No sure result came of the search for a distortion that traps a hole at a charge of 0, so a lower state at a charge of +1 may have been missed.", "These further numbers aren't settled. A state at a charge of +1 isn't counted, since a carrier is too loosely held for this method to be trusted on its energy. If it is counted, then by r²SCAN+rVV10's own states, at +4, +3, +2, +1, 0, −1 and −2, (+1/0) lies 0.09 eV above the valence-band top. A carrier in a wide orbital is counted from its band edge there, and moves with it from r²SCAN to HSE06. The energy of so spread a hole depends on the cell. At its one k-point, the perfect crystal's highest filled level lies 0.46 eV below the valence-band top.", "With the Fermi level at the valence-band top, the formation energy is 3.07 eV at a charge of +4. By these runs that charge is never stable, and in a larger cell the defect may not keep it.", "At a charge of +3 and +2, where it isn't stable, the last carriers may be the band's own, which only so small a cell holds near the defect.", "The chemical potentials rest on energies at 0 K in r²SCAN+rVV10, by our DFT code, of the elements, the host and any competing phases, each relaxed within its symmetry and searched for lower magnetic states in small cells. Those phases were picked from lists of known and predicted crystals by earlier calculations and learned potentials' estimates, so one may have been missed. Unmeasured cells that seem to be only the host with a little of the guest weren't counted.", "The potentials depend on a compound of which our lists have no measured structure. If it isn't really so stable, the defect would usually cost less."], "on HSE06": ["Our DFT code then relaxed the perfect cell and nine of the defect's structures in HSE06, on the same lattice but without dispersion forces. The perfect cell's atoms hardly moved. The valence-band top and the gap of 1.04 eV are HSE06's by our DFT code for the crystal's own cell, whose atoms were relaxed likewise, but on a k-mesh and with its symmetry kept. That hardly changed the gap.", "At each structure's end our DFT code searched for a lower electronic state, with the net spin free. The atoms were held in that search, so it can miss a state that is lower only once they have moved. For the states that count it found none more than 0.03 eV lower.", "With r²SCAN+rVV10, VASP also relaxed the states that are stable or nearly so in a larger supercell, of 96 atoms whose images lie 14.6 Å apart, and corrected them likewise. That changed their energies by −0.61 eV at +2, −0.40 eV at +1, −0.16 eV at 0, −0.04 eV at −1 and +0.05 eV at −2. In that cell they and the perfect crystal were last relaxed with four k-points in place of one, which by itself changed their energies by up to 0.06 eV, except that a state with a trapped or a widely spread carrier kept one, and takes that change from a state without it. HSE06 wasn't run in that cell, and its energies at those charges are given the same changes. A still larger cell might move a level by up to as much again, either way. Any other charge takes the change of the nearest one that was repeated.", "As the Fermi level rises through the gap, the defect's charge goes from +1 to 0, then −1, then −2. (+1/0) lies 0.16 eV above the valence-band top and 0.88 eV below the conduction-band bottom. (0/−1) lies 0.47 eV above the valence-band top and 0.57 eV below the conduction-band bottom. (−1/−2) lies 0.79 eV above the valence-band top and 0.25 eV below the conduction-band bottom.", "Counting from the valence-band top, the study from r²SCAN+rVV10's energies, in the same gap, has (0/−1) at 0.52 eV; (−1/−2) at 0.85 eV.", "At a charge of 0, it has 4 As at 2.51 to 2.54 Å, where Al had 4 As at 2.47 Å. At a charge of +1, with one unpaired electron and 51% of the atoms' spin on two As and one Au, it has 4 As at 2.48 to 2.57 Å, where Al had 4 As at 2.47 Å. At a charge of −1, with one unpaired electron and 63% of the atoms' spin on one Au and four As, it has 4 As at 2.53 Å, where Al had 4 As at 2.47 Å. At a charge of −2, it has 4 As at 2.52 Å, where Al had 4 As at 2.47 Å.", "The defect's own relaxation in HSE06 gained 0.02 eV at +4, 0.02 eV at +3, 0.01 eV at +2, 0.01 eV at +1, 0.01 eV at 0, 0.00 eV at −1 and 0.00 eV at −2.", "At a charge of 0 the defect can capture an electron from the conduction-band bottom, which frees 0.57 eV. The atoms then move, by 3.5 amu^½ Å in mass-weighted distance, and give 0.15 eV to phonons. Of that relaxation, 0.04 eV is the correction for the cell's size, mostly for the ions' polarisation beyond it. The motion and its forces are only those within the cell. By the forces that set off that motion, the phonons' mean energy is 18 meV. Any error in HSE06's gap passes into these energies. This isn't the light of a transition within Au's own d or f shells, which wasn't calculated. This hybrid's light, as it's calculated here, wasn't checked against measurement. In r²SCAN+rVV10 a larger supercell with four k-points makes the relaxation energy 64% lower. With those four the defect's level is a partly filled band, which can hide a real Jahn–Teller distortion, so that cell's value may itself be too low. Neither cell's value is known to be right. This capture's own is the first cell's, so it and the distance, Huang–Rhys factor, barrier and emission that go with it can't be trusted. The zero-phonon line doesn't depend on it.", "Where Au has a partly filled d or f shell, its levels are less sure, since its starting structures and spins come from semilocal functionals, and a hybrid too can misplace such a shell. That near the conduction-band bottom, and at so high a charge, (−1/−2) may not lie in the gap at all, given the error of the correction for the cell's size. No sure result came of the search for a distortion that traps a hole at a charge of 0, so a lower state at a charge of +1 may have been missed."], "on DD-RSH-CAM": ["Our DFT code then relaxed the perfect cell and nine of the defect's structures in DD-RSH-CAM, on the same lattice but without dispersion forces. The perfect cell's atoms hardly moved. The valence-band top and the gap of 1.15 eV are DD-RSH-CAM's by our DFT code for the crystal's own cell, whose atoms were relaxed likewise, but on a k-mesh and with its symmetry kept. That hardly changed the gap. DD-RSH-CAM's share of exact exchange falls from 100% at short range to 9% at long range, which is the inverse of the crystal's electronic permittivity, and is half way between at 0.4 Å.", "A carrier is widely spread in the hybrid. In so small a cell such a hole's exchange with itself and the size correction tend to make its level too deep, and it may really be shallow. The levels beside a charge of +1 aren't settled.", "At each structure's end our DFT code searched for a lower electronic state, with the net spin free. The atoms were held in that search, so it can miss a state that is lower only once they have moved. For the states that count it found none more than 0.03 eV lower.", "With r²SCAN+rVV10, VASP also relaxed the states that are stable or nearly so in a larger supercell, of 96 atoms whose images lie 14.6 Å apart, and corrected them likewise. That changed their energies by −0.61 eV at +2, −0.40 eV at +1, −0.16 eV at 0, −0.04 eV at −1 and +0.05 eV at −2. In that cell they and the perfect crystal were last relaxed with four k-points in place of one, which by itself changed their energies by up to 0.06 eV, except that a state with a trapped or a widely spread carrier kept one, and takes that change from a state without it. DD-RSH-CAM wasn't run in that cell, and its energies at those charges are given the same changes. A still larger cell might move a level by up to as much again, either way. Any other charge takes the change of the nearest one that was repeated.", "As the Fermi level rises through the gap, the defect's charge seems to go from +1 to 0, then −1, then −2. (+1/0) isn't settled, and came out 0.20 eV above the valence-band top and 0.95 eV below the conduction-band bottom. (0/−1) lies 0.49 eV above the valence-band top and 0.67 eV below the conduction-band bottom. (−1/−2) lies 0.81 eV above the valence-band top and 0.35 eV below the conduction-band bottom.", "Counting from the valence-band top, the study from r²SCAN+rVV10's energies, in HSE06's gap of 1.0 eV, has (0/−1) at 0.52 eV; (−1/−2) at 0.85 eV. That puts (0/−1) 0.52 eV and (−1/−2) 0.19 eV below HSE06's conduction-band bottom.", "At a charge of 0, it has 4 As at 2.51 to 2.54 Å, where Al had 4 As at 2.47 Å. At a charge of +1, with one unpaired electron and 50% of the atoms' spin on two As and one Au, it has 4 As at 2.48 to 2.57 Å, where Al had 4 As at 2.47 Å. At a charge of −1, with one unpaired electron and 63% of the atoms' spin on one Au and four As, it has 4 As at 2.53 Å, where Al had 4 As at 2.47 Å. At a charge of −2, it has 4 As at 2.54 Å, where Al had 4 As at 2.47 Å.", "The defect's own relaxation in DD-RSH-CAM gained 0.01 eV at +4, 0.02 eV at +3, 0.00 eV at +2, 0.01 eV at +1, 0.01 eV at 0, 0.00 eV at −1 and 0.01 eV at −2. At a charge of +1 a carrier has a wide orbital, which in so small a cell gains up to 0.16 eV too much by exchange with itself, so it may be bound that much less.", "At a charge of 0 the defect can capture an electron from the conduction-band bottom, which frees 0.67 eV. The atoms then move, by 3.6 amu^½ Å in mass-weighted distance, and give 0.14 eV to phonons. Of that relaxation, 0.03 eV is the correction for the cell's size, mostly for the ions' polarisation beyond it. The motion and its forces are only those within the cell. By the forces that set off that motion, the phonons' mean energy is 18 meV. Any error in DD-RSH-CAM's gap passes into these energies. This isn't the light of a transition within Au's own d or f shells, which wasn't calculated. This hybrid's light, as it's calculated here, wasn't checked against measurement. In r²SCAN+rVV10 a larger supercell with four k-points makes the relaxation energy 64% lower. With those four the defect's level is a partly filled band, which can hide a real Jahn–Teller distortion, so that cell's value may itself be too low. Neither cell's value is known to be right. This capture's own is the first cell's, so it and the distance, Huang–Rhys factor, barrier and emission that go with it can't be trusted. The zero-phonon line doesn't depend on it.", "Where Au has a partly filled d or f shell, its levels are less sure, since its starting structures and spins come from semilocal functionals, and a hybrid too can misplace such a shell. No sure result came of the search for a distortion that traps a hole at a charge of 0, so a lower state at a charge of +1 may have been missed."]}, "run_times": ["HSE06 single point, with a search for lower states, in our DFT code, 2 runs (48 atoms): 181 to 197 s each on 8 vCPUs (AMD EPYC).", "HSE06 relaxation, with a search for lower states, in our DFT code, 10 runs (48 atoms): 168 to 2,198 s each on 8 vCPUs (AMD EPYC, Intel Xeon).", "HSE06 band edges of the host in our DFT code, 2 runs (8 atoms): 11 to 29 s each on 16 vCPUs (AMD EPYC, Intel Xeon).", "HSE06 relaxation of the host's own cell in our DFT code (8 atoms): 22 s on 8 vCPUs (Intel Xeon).", "DD-RSH-CAM single point, with a search for lower states, in our DFT code, 2 runs (48 atoms): 288 to 841 s each on 8 vCPUs (Intel Xeon).", "DD-RSH-CAM relaxation, with a search for lower states, in our DFT code, 10 runs (48 atoms): 293 to 2,568 s each on 8 vCPUs (AMD EPYC, Intel Xeon).", "DD-RSH-CAM band edges of the host in our DFT code, 2 runs (8 atoms): 16 to 19 s each on 16 vCPUs (AMD EPYC, Intel Xeon).", "DD-RSH-CAM relaxation of the host's own cell in our DFT code (8 atoms): 57 s on 8 vCPUs (Intel Xeon).", "HSE06 single point of a reference in our DFT code, 2 runs (1 atoms): 9 s each on 8 vCPUs (AMD EPYC).", "r²SCAN+rVV10 single point, with a search for lower states, in our DFT code, 4 runs (48 atoms): 58 to 198 s each on 8 vCPUs (AMD EPYC, Intel Xeon).", "r²SCAN+rVV10 single point of a reference in our DFT code, 2 runs (1 atoms): 4 to 5 s each on 8 vCPUs (AMD EPYC).", "G₀W₀ of the host in our DFT code (8 atoms): 12 s on 16 vCPUs (AMD EPYC).", "G₀W₀ of a doped supercell in our DFT code, 2 runs (48 atoms): 88 to 464 s each on 16 vCPUs (AMD EPYC, Intel Xeon)."]}